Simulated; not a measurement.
{"formula": "AlPO4", "space_group": "P-1", "property": "spin–orbit splittings at the band edges", "method": {"name": "r²SCAN with spin–orbit coupling", "program": "dft", "known_error": "In our tests on 11 semiconductors with no atom heavier than tellurium, r²SCAN's split-off energies were typically 5% under the measured ones (in Carrier and Wei, arXiv:cond-mat/0403409), while its gaps are usually too narrow, and its spin splittings have had only one test against measurement (Sakano et al., arXiv:1205.3005)."}, "notes": ["The bands, and so the gap, were made self-consistent with spin–orbit coupling, with no atom moved.", "The crystal has an inversion, which with time reversal keeps every level twofold, so no band's spins are split.", "The remaining notes are on the crystal's structure and ground state.", "The gap in r²SCAN is typically 20 to 30% too narrow, by our tests."], "caution": "The crystal's structure or ground state is in some doubt; see the notes after the results.", "values": {"r²SCAN_gap_without_the_coupling_eV": 6.49, "r²SCAN_gap_with_the_coupling_eV": 6.49, "valence_top_at": "Γ", "conduction_bottom_at": "Γ", "valence_spin_splitting_meV": 0, "valence_spin_splitting_coefficient_α_eV_Å": 0, "conduction_spin_splitting_meV": 0, "conduction_spin_splitting_coefficient_α_eV_Å": 0}, "measured": ["Measured on AlPO4 (phase not stated): optical gap 8.1 eV."], "structure": {"cell": {"a": 5.17, "b": 12.662, "c": 12.691, "alpha": 117.52, "beta": 91.52, "gamma": 92.26}, "sites": [["Al", "2i", 0.2061, 0.378, 0.3579], ["Al", "2i", 0.2078, 0.4206, 0.8426], ["Al", "2i", 0.2171, 0.8674, 0.0143], ["P", "2i", 0.2692, 0.478, 0.6324], ["P", "2i", 0.296, 0.662, 0.0778], ["P", "2i", 0.2958, 0.1447, 0.1295], ["O", "2i", 0.0886, 0.5814, 0.6782], ["O", "2i", 0.1028, 0.6324, 0.1506], ["O", "2i", 0.0983, 0.1611, 0.0469], ["O", "2i", 0.2012, 0.3933, 0.5013], ["O", "2i", 0.2395, 0.4074, 0.7016], ["O", "2i", 0.2527, 0.2309, 0.2588], ["O", "2i", 0.2574, 0.5711, 0.9459], ["O", "2i", 0.2573, 0.7862, 0.0916], ["O", "2i", 0.2675, 0.018, 0.1146], ["O", "2i", 0.4325, 0.83, 0.9009], ["O", "2i", 0.43, 0.3397, 0.8758], ["O", "2i", 0.4507, 0.4724, 0.3512]], "relaxed_in": "r²SCAN", "starting_structure": "a calculated one from the Materials Project"}, "ground_state": {"method": "r²SCAN", "program": "dft", "energy_above_hull_meV_per_atom": 18, "magnetic_order": "none"}, "notes_on_the_results": {"notes": ["Without the coupling, neither edge is a threefold level that lies clear of the other bands, so no split-off energy is given.", "The remaining notes are on the crystal's structure and ground state.", "The crystal lies 18 meV per atom above another structure of this formula, a measured one (COD 9010367) in space group P3_121."]}, "run_times": {"this_property": ["r²SCAN+SOC single point with band energies (36 atoms, 16 k-points, with a search for the band edges over many further k-points): 39 s on 16 vCPUs (AMD EPYC)."]}}